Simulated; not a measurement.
{"series": "Ru adatoms on faces of Ag", "what_changes": "the face", "about": "These values are gathered from the members' own records, and the series may have further members that aren't given here. A pair of members is compared in the methods that have both. The methods disagree on it if two put it in opposite orders, each by more than any stated margin, and it's otherwise too close to tell if one is within that margin. Signs are counted likewise. A percentage is null where the mean size is within the margin. Agreement between methods doesn't show that they're right.", "quantities": [{"quantity": "barrier for hopping, in the easiest direction, in eV", "methods_and_checks": ["Plane-wave PAW in the DFT code. Sites and paths were searched on a learned potential that was corrected to each member's first method, and were converged in every semilocal one, while any hybrid's values are single points. A barrier for hopping is the highest saddle on the lowest route that was found from the adatom's lowest site to a copy of it, less that site's energy. On flat faces, mostly of metals, r²SCAN+rVV10's barriers have a median error of 26% against 87 measurements, which misses our mark of 20%."], "members": [{"member": "Ag(100)", "r²SCAN+rVV10": 0.761, "PBEsol": 1.004, "RPBE": 0.751}, {"member": "Ag(110)", "note": "Its own record lists a doubt, and the adatom is only metastable on the surface. A rearranged structure has an adsorption energy of -3.81 eV in r²SCAN+rVV10.", "r²SCAN+rVV10": 0.444, "PBEsol": 0.471, "RPBE": 0.39}, {"member": "Ag(111)", "r²SCAN+rVV10": 0.042, "PBEsol": 0.034, "RPBE": 0.017}], "agreement": {"margin": 0.02, "all methods": {"on_each_member's_sign": {"agree": 2, "disagree": 0, "too_close_to_tell": 1}, "on_each_pair's_order": {"agree": 3, "disagree": 0}}, "PBEsol against r²SCAN+rVV10": {"on_each_member's_sign": {"agree": 3, "disagree": 0}, "on_each_pair's_order": {"agree": 3, "disagree": 0}, "mean_difference": 0.0873, "mean_absolute_difference_as_percent_of_the_mean_size": 22.3, "mean_absolute_difference_in_changes_between_members_as_percent_of_their_mean_size": 34.9}, "RPBE against r²SCAN+rVV10": {"on_each_member's_sign": {"agree": 2, "disagree": 0, "too_close_to_tell": 1}, "on_each_pair's_order": {"agree": 3, "disagree": 0}, "mean_difference": -0.0297, "mean_absolute_difference_as_percent_of_the_mean_size": 7.1, "mean_absolute_difference_in_changes_between_members_as_percent_of_their_mean_size": 6.1}}}, {"quantity": "barrier for exchange with a surface atom, in eV", "methods_and_checks": ["Plane-wave PAW in the DFT code. Sites and paths were searched on a learned potential that was corrected to each member's first method, and were converged in every semilocal one, while any hybrid's values are single points. In an exchange the adatom takes a surface atom's place, and that atom becomes the adatom. On flat faces, mostly of metals, r²SCAN+rVV10's barriers have a median error of 26% against 87 measurements, which misses our mark of 20%."], "members": [{"member": "Ag(100)", "r²SCAN+rVV10": 0.508, "PBEsol": 0.506, "RPBE": 0.33}, {"member": "Ag(110)", "note": "Its own record lists a doubt, and the adatom is only metastable on the surface. A rearranged structure has an adsorption energy of -3.81 eV in r²SCAN+rVV10.", "r²SCAN+rVV10": 0.334, "PBEsol": 0.331, "RPBE": 0.248}], "agreement": {"margin": 0.02, "all methods": {"on_each_member's_sign": {"agree": 2, "disagree": 0}, "on_each_pair's_order": {"agree": 1, "disagree": 0}}, "PBEsol against r²SCAN+rVV10": {"on_each_member's_sign": {"agree": 2, "disagree": 0}, "on_each_pair's_order": {"agree": 1, "disagree": 0}, "mean_difference": -0.0025, "mean_absolute_difference_as_percent_of_the_mean_size": 0.6, "mean_absolute_difference_in_changes_between_members_as_percent_of_their_mean_size": 0.6}, "RPBE against r²SCAN+rVV10": {"on_each_member's_sign": {"agree": 2, "disagree": 0}, "on_each_pair's_order": {"agree": 1, "disagree": 0}, "mean_difference": -0.132, "mean_absolute_difference_as_percent_of_the_mean_size": 31.4, "mean_absolute_difference_in_changes_between_members_as_percent_of_their_mean_size": 52.9}}}, {"quantity": "adsorption energy, in eV", "methods_and_checks": ["Plane-wave PAW in the DFT code. Sites and paths were searched on a learned potential that was corrected to each member's first method, and were converged in every semilocal one, while any hybrid's values are single points. An adsorption energy is from the clean slab and the free atom, and is negative where the atom binds. Against 26 measured adsorption energies of metal atoms, nearly all on metals, r²SCAN+rVV10's median error is 26% (0.53 eV; always guessing the measured median gives 15%), and it binds too strongly in 21. That misses our mark of 10%."], "members": [{"member": "Ag(100)", "r²SCAN+rVV10": -3.028, "PBEsol": -3.608, "RPBE": -2.366}, {"member": "Ag(110)", "note": "Its own record lists a doubt, and the adatom is only metastable on the surface. A rearranged structure has an adsorption energy of -3.81 eV in r²SCAN+rVV10.", "r²SCAN+rVV10": -3.567, "PBEsol": -4.126, "RPBE": -2.76}, {"member": "Ag(111)", "r²SCAN+rVV10": -2.679, "PBEsol": -3.047, "RPBE": -1.958}], "agreement": {"margin": 0.02, "all methods": {"on_each_member's_sign": {"agree": 3, "disagree": 0}, "on_each_pair's_order": {"agree": 3, "disagree": 0}}, "PBEsol against r²SCAN+rVV10": {"on_each_member's_sign": {"agree": 3, "disagree": 0}, "on_each_pair's_order": {"agree": 3, "disagree": 0}, "mean_difference": -0.502, "mean_absolute_difference_as_percent_of_the_mean_size": 16.2, "mean_absolute_difference_in_changes_between_members_as_percent_of_their_mean_size": 23.9}, "RPBE against r²SCAN+rVV10": {"on_each_member's_sign": {"agree": 3, "disagree": 0}, "on_each_pair's_order": {"agree": 3, "disagree": 0}, "mean_difference": 0.73, "mean_absolute_difference_as_percent_of_the_mean_size": 23.6, "mean_absolute_difference_in_changes_between_members_as_percent_of_their_mean_size": 16.3}}}]}